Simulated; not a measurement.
{"formula": "SrZrO3", "space_group": "P4/mbm", "property": "infrared spectrum", "method": {"name": "r²SCAN, from the harmonic vibrations at Γ and the Born charges", "program": "dft", "known_error": "In our tests of r²SCAN on 200 measured infrared and Raman lines of 41 crystals, half of the frequencies were within 1.6% and nine in ten within 7%, soft ones worst, but no intensity was compared with a measurement."}, "notes": ["Only a few kinds of bond are examined in naming a mode's motion, so it may also stretch others.", "The lines are at their harmonic, transverse frequencies. Stability away from Γ wasn't calculated. Intensities are areas, averaged over directions and for a mole of the formula as it's written. A relative one has the largest as 100, and is null where symmetry forbids the line. Brackets give the direction of the field that is absorbed. Only the main shares of the kinetic energy are given.", "The remaining notes are on the crystal's structure and ground state.", "The gap in r²SCAN is typically 20 to 30% too narrow, by our tests."], "values": {"infrared_active_lines": 10, "strongest_line_cm-1": 509, "its_intensity_km_per_mol": 1474, "total_intensity_km_per_mol": 6544, "highest_polar_longitudinal_frequency_cm-1": 740, "lines": [{"frequency_cm-1": 35, "symmetry": "Eu (⊥ c)", "relative_intensity": 27, "raman_active": false, "kinetic_energy": "Sr 75%, O 18%"}, {"frequency_cm-1": 92, "symmetry": "Eu (⊥ c)", "relative_intensity": 39, "raman_active": false, "kinetic_energy": "Sr 60%, O 35%"}, {"frequency_cm-1": 93, "symmetry": "B1u", "relative_intensity": null, "raman_active": false, "kinetic_energy": "Sr 87%"}, {"frequency_cm-1": 147, "symmetry": "A2u (∥ c)", "relative_intensity": 22, "raman_active": false, "kinetic_energy": "Sr 58%, O 27%"}, {"frequency_cm-1": 149, "symmetry": "A1u", "relative_intensity": null, "raman_active": false, "kinetic_energy": "Zr 97%"}, {"frequency_cm-1": 153, "symmetry": "Eu (⊥ c)", "relative_intensity": 0, "raman_active": false, "kinetic_energy": "O 79%, Zr 20%"}, {"frequency_cm-1": 200, "symmetry": "Eu (⊥ c)", "relative_intensity": 62, "raman_active": false, "kinetic_energy": "Zr 47%, O 41%"}, {"frequency_cm-1": 216, "symmetry": "B1u", "relative_intensity": null, "raman_active": false, "kinetic_energy": "O 87%"}, {"frequency_cm-1": 221, "symmetry": "A2u (∥ c)", "relative_intensity": 77, "raman_active": false, "kinetic_energy": "O 53%, Zr 44%"}, {"frequency_cm-1": 251, "symmetry": "A1g", "relative_intensity": null, "raman_active": true, "kinetic_energy": "O 100%"}, {"frequency_cm-1": 257, "symmetry": "Eu (⊥ c)", "relative_intensity": 61, "raman_active": false, "kinetic_energy": "O 80%, Zr 16%"}, {"frequency_cm-1": 295, "symmetry": "Eg", "relative_intensity": null, "raman_active": true, "kinetic_energy": "O 100%"}, {"frequency_cm-1": 362, "symmetry": "Eu (⊥ c)", "relative_intensity": 2, "raman_active": false, "kinetic_energy": "Zr 64%, O 27%"}, {"frequency_cm-1": 436, "symmetry": "B2g", "relative_intensity": null, "raman_active": true, "kinetic_energy": "O 100%"}, {"frequency_cm-1": 506, "symmetry": "A1u", "relative_intensity": null, "raman_active": false, "kinetic_energy": "O 97%", "motion": "stretches Zr–O"}, {"frequency_cm-1": 509, "symmetry": "Eu (⊥ c)", "relative_intensity": 100, "raman_active": false, "kinetic_energy": "O 98%", "motion": "stretches Zr–O"}, {"frequency_cm-1": 533, "symmetry": "A2u (∥ c)", "relative_intensity": 54, "raman_active": false, "kinetic_energy": "O 98%", "motion": "stretches Zr–O"}, {"frequency_cm-1": 564, "symmetry": "B1g", "relative_intensity": null, "raman_active": true, "kinetic_energy": "O 100%", "motion": "stretches Zr–O"}, {"frequency_cm-1": 771, "symmetry": "A2g", "relative_intensity": null, "raman_active": false, "kinetic_energy": "O 100%", "motion": "stretches Zr–O"}]}, "structure": {"cell": {"a": 5.775, "c": 4.185}, "sites": [["Sr", "2c", 0, 0.5, 0.5], ["Zr", "2a", 0, 0, 0], ["O", "2b", 0, 0, 0.5], ["O", "4g", 0.1941, 0.6941, 0]], "relaxed_in": "r²SCAN", "starting_structure": "a calculated one from the Materials Project"}, "ground_state": {"method": "r²SCAN", "program": "dft", "energy_above_hull_meV_per_atom": 17, "magnetic_order": "none"}, "notes_on_the_results": {"notes": ["By symmetry, the optical modes are A1g + B1g + B2g + Eg, seen in Raman spectra alone; 3A2u + 7Eu, seen in infrared spectra alone; and 2A1u + A2g + 2B1u, seen in neither.", "The Born charges, as means over directions and each element's atoms, are 2.53 for Sr, 5.86 for Zr and −2.80 for O. A line's dipole needn't follow from the mean Born charges, since their principal values run from −4.70 to −1.82 for O.", "The remaining notes are on the crystal's structure and ground state.", "The crystal lies 17 meV per atom above another structure of this formula, a measured one (COD 1528398) in space group Pnma."]}, "run_times": {"this_property": ["r²SCAN DFPT Γ-point phonons, permittivity and Born charges with their ground state (10 atoms, 72 k-points, further k-points of its own for the field's response): 22 s on 16 vCPUs (Intel Xeon)."]}}